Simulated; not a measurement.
{"formula": "C12H20Cl2N2O2Pd", "space_group": "P2_1", "property": "band gap", "method": {"name": "HSE06, without phonons or spin–orbit coupling, but for the values that name the coupling", "program": "dft", "known_error": ""}, "notes": ["If this gap lies between the filled and the empty d levels of Pd, excitations within that shell can absorb light far below it.", "Coordinates of k are in the reciprocal axes of the conventional cell."], "structure": {"cell": {"a": 6.201, "b": 12.662, "c": 9.881, "beta": 105.25}, "sites": [["N", "2a", 0.0354, -0.0016, 0.1156], ["N", "2a", 0.2955, 0.0325, 0.3605], ["H", "2a", 0.0112, 0.747, 0.0381], ["H", "2a", 0.0476, 0.2971, 0.2845], ["H", "2a", 0.0391, 0.1746, 0.477], ["H", "2a", 0.1449, 0.9357, 0.8836], ["H", "2a", 0.1591, 0.1774, 0.6615], ["H", "2a", 0.1823, 0.5257, 0.0823], ["H", "2a", 0.207, 0.4144, 0.2985], ["H", "2a", 0.1671, 0.29, 0.5598], ["H", "2a", 0.2161, 0.7441, 0.9439], ["H", "2a", 0.2551, 0.8255, 0.0925], ["H", "2a", 0.2792, 0.3016, 0.2128], ["H", "2a", 0.2488, 0.0112, 0.6741], ["H", "2a", 0.2415, 0.6859, 0.3535], ["H", "2a", 0.3252, 0.32, 0.9948], ["H", "2a", 0.3795, 0.9016, 0.613], ["H", "2a", 0.4516, 0.4465, 0.9845], ["H", "2a", 0.4095, 0.5297, 0.4779], ["H", "2a", 0.4137, 0.7876, 0.3159], ["H", "2a", 0.4151, 0.6628, 0.239], ["H", "2a", 0.4296, 0.211, 0.4471], ["Pd", "2a", 0.3301, 0.0766, 0.1718], ["C", "2a", 0.0301, 0.4598, 0.7811], ["C", "2a", 0.0159, 0.886, 0.9081], ["C", "2a", 0.1131, 0.4582, 1.0157], ["C", "2a", 0.1301, 0.7955, 1.0012], ["C", "2a", 0.1393, 0.3478, 0.2296], ["C", "2a", 0.1153, 0.9811, 0.3581], ["C", "2a", 0.179, 0.2042, 0.5603], ["C", "2a", 0.2961, 0.4021, 0.9623], ["C", "2a", 0.2932, 0.9767, 0.5842], ["C", "2a", 0.4048, 0.1712, 0.54], ["C", "2a", 0.4043, 0.7029, 0.335], ["C", "2a", 0.4161, 0.0527, 0.5075], ["O", "2a", 0.0817, 0.9506, 0.4784], ["O", "2a", 0.2093, 0.4004, 0.8074], ["Cl", "2a", 0.3307, 0.6552, 0.7333], ["Cl", "2a", 0.3363, 0.1207, 0.9471]], "relaxed_in": "r²SCAN+rVV10", "starting_structure": "a measured one from the Crystallography Open Database"}, "values": {"band_gap_eV": 3.66, "gap_type": "direct", "valence_top_at": "zone-boundary point k = (0.5, 0, 0)", "conduction_bottom_at": "zone-boundary point k = (0.5, 0, 0)", "least_direct_gap_eV": 3.66, "band_gap_with_spin_orbit_eV": 3.62}, "ground_state": {"method": "r²SCAN+rVV10", "program": "dft", "energy_above_hull_meV_per_atom": 197, "band_gap_eV": 2.53, "magnetic_order": "none"}, "notes_on_the_results": {"notes": ["The conduction bands are as low at the zone-boundary point k = (0.5, 0, −0.5), to within 0.01 eV.", "The gap with spin–orbit coupling is HSE06's, less the 0.04 eV that the coupling takes from the gap in r²SCAN on this structure.", "The remaining notes are on the crystal's structure and ground state.", "Its volume ends 7% smaller than in the measured structure from which it began. The calculation leaves out thermal and zero-point expansion."]}, "run_times": {"this_property": ["HSE06 single point with band energies (78 atoms, 12 k-points, bands at 6 k-points): 62 s on 32 vCPUs (Intel Xeon).", "r²SCAN single point, 2 runs (78 atoms): 9 s (12 k-points) and 82 s (48 k-points) on 16 vCPUs.", "r²SCAN single point with band energies, 3 runs (78 atoms, 12 k-points): from 32 s (bands at 49 k-points) to 47 s (bands at 20 k-points) on 16 vCPUs, summing to 1.9 min.", "r²SCAN+SOC single point with band energies (78 atoms, 12 k-points, with a search for the band edges over many further k-points): 7.7 min on 16 vCPUs (Intel Xeon).", "Together these used 3.5 vCPU-hours.", "Of these, the runs added for a study of the band edges with spin–orbit coupling (methods run: r²SCAN, r²SCAN+SOC) used 3.0 vCPU-hours.", "A calculation may also rest on runs that weren't added for it."]}}